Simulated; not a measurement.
{"formula": "CaNi2O3(O2)", "space_group": "Pmmn", "property": "refractive index and optical absorption", "method": {"name": "r²SCAN+U by independent particles, moved to HSE06's gap, without excitons, local fields, phonons or spin–orbit coupling", "program": "dft", "known_error": "We have no test on magnets, and in our tests on 54 other crystals with direct gaps over 1.2 eV, it missed the refractive index measured below the gap by 3% on average."}, "notes": ["Local fields, which are strong in an O–O pair, would lower the index most along its bond, and can halve the birefringence.", "HSE06 can hold up moments and open a false gap in a compound that is really a metal, as many with one d electron or a mixed valence are.", "The onsets share the error of HSE06's gap. In our tests on 44 magnetic insulators of 3d metals, HSE06 missed the measured gap, mostly an edge of absorption, by 0.7 eV on average, and was usually too wide.", "The remaining notes are on the crystal's structure and ground state.", "In our tests on oxides, the gap in r²SCAN with a U missed measured ones by 0.5 eV on average, and was about as often too wide as too narrow.", "r²SCAN+U can choose the wrong magnetic order, or give one to a crystal that really has none.", "With a U, an order of the d orbitals can distort a crystal far more than it really does."], "caution": "Some of these results are doubtful; see the notes after them.", "structure": {"origin_choice": 2, "cell": {"a": 3.633, "b": 10.411, "c": 5.434}, "sites": [["Ca", "2a", 0.25, 0.25, 0.0583], ["Ni", "4e", 0.25, 0.6002, 0.5134], ["O", "2b", 0.25, 0.75, 0.6811], ["O", "4e", 0.25, 0.068, 0.3955], ["O", "4e", 0.25, 0.6792, 0.1881]], "relaxed_in": "r²SCAN+U (U = 2.4 eV on Ni)", "starting_structure": "a calculated one from the Alexandria database"}, "values": {"refractive_index_at_long_wavelengths": 2.35, "electronic_permittivity": 5.63, "refractive_index_at_589_nm": 2.67, "refractive_index_at_589_nm_by_polarisation": {"along a": 3.22, "along b": 2.7, "along c": 2.11}, "birefringence_at_long_wavelengths": 0.799, "birefringence_at_589_nm": 1.113, "abbe_number": null, "onset_of_direct_absorption_at_1_per_μm_eV": 1.91, "onset_above_band_gap_eV": 0.05, "onset_of_direct_absorption_at_10_per_μm_eV": 2.01, "direct_absorption_at_589_nm_per_μm": 15, "efficiency_of_an_ideal_solar_cell_0.5_μm_thick_by_direct_absorption_percent": 24.2}, "ground_state": {"method": "r²SCAN+U", "program": "dft", "energy_above_hull_meV_per_atom": 124, "magnetic_order": "antiferromagnetic"}, "notes_on_the_results": {"notes": ["Every transition is moved up by 1.44 eV, which makes the least direct gap 1.86 eV, as in HSE06. That is also its band gap.", "The transition across r²SCAN+U's least direct gap is forbidden or nearly so: its Kane energy 2|p|²/m is under 0.01 eV. The first transition at that point whose mean Kane energy is 1 eV or more lies 1.90 eV higher.", "Some polarisation reaches 1 per μm at 1.89 eV, and at 2.47 eV all of them do, a spread of 0.58 eV. By axis, it is first reached at 1.89 eV along a, 2.43 eV along b and 2.47 eV along c.", "Up to 9 eV, the mean ε₂, smoothed, has 6 peaks, of which the lowest in energy and the most prominent are 3.5 at 2.1 eV, 6.0 at 2.9 eV, 6.3 at 4.1 eV and 3.6 at 5.3 eV.", "Light of 589 nm lies above the direct gap, so the index there is the real part of a complex one, which we haven't tested and which can change fast with the wavelength. The mean index doesn't rise from 656 nm to 486, where it is 2.96 and 2.82, so it has no Abbe number.", "The mean indices, the absorption, its onsets and the efficiency are from n and k averaged over the three principal polarisations, whose permittivities are the eigenvalues of the complex tensor. The electronic permittivity is the mean of those eigenvalues in the static limit, and so needn't be the mean index squared. At 589 nm the three polarisations have indices of 2.11, 2.70 and 3.22, and coefficients 4πk/λ of 0.55, 0.09 and 45 per μm. Where the polarisations differ much, a real film or powder can be far from their mean, depending on its grains' size and orientation.", "Sunlight (AM1.5G) offers 18.1 mA/cm² above the band gap of 1.86 eV, of which a film 500 nm thick on a mirror, with no reflection at its front, absorbs 16.9. With only the radiative loss of a perfect absorber with that gap, a film's efficiency would be 24.2%. That is as uncertain as the absorption near the edge.", "The shift exceeds the gap that it corrects, so the strength of the absorption near the edge is uncertain. Where that absorption is strong, the index is uncertain too, even at long wavelengths. In a magnet one shift for all transitions is crude, and those within an ion's own shell, which colour many such crystals, are missing.", "The remaining notes are on the crystal's structure and ground state.", "The crystal's relaxation began in space group Cmcm with 16 atoms in the primitive cell, and didn't keep that symmetry."]}, "run_times": {"this_property": ["HSE06 single point with band energies (32 atoms, 18 k-points, bands at 6 k-points, spin-polarised): 1.7 min on 16 vCPUs (AMD EPYC).", "r²SCAN+U single point with independent-particle optics, 2 runs (32 atoms, 96 k-points, spin-polarised): 70 s (1 k-point for the optics, 97 empty bands) and 84 min (151 empty bands) on 16 vCPUs (AMD EPYC).", "Together these used 23 vCPU-hours."]}}